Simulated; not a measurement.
{"formula": "C11H14BCoF4", "space_group": "Cc", "property": "relaxed structure and formation energy", "method": {"name": "r²SCAN+rVV10", "program": "dft", "known_error": "On molecular and organic crystals with hydrogen in our tests, none with a Hubbard U, it put 14 formation energies 0.1 eV per atom below their measured enthalpies, and made volumes 5% too small, on average. Its competing phases and elements may have used any of our builds. Put on one zero, their energies agreed within 0.13 meV per atom in nine of ten, but about one magnetic run in fifty ended in another state."}, "notes": ["The hull is built from a list of measured and predicted phases of these elements, in the same method. Most of those were relaxed by a learned potential and then loosely by DFT, which in a few left the potential's cell as it was.", "In our tests the cohesive energies of 22 transition metals missed by 0.4 eV per atom on average, and a compound carries its elements' errors in proportion.", "The formation energy leaves out zero-point energy, which matters with so much hydrogen.", "The cohesive energy is relative to free atoms, and not to free molecules.", "An organic compound can lie far above the hull and still keep, since its bonds change only over high barriers.", "The groups are judged by their atoms' distances, and leave out bonds to metals.", "A label such as C1 counts that element's sites, in the structure's order.", "Our list of phases has no other structure of this formula, so none was compared.", "In a crystal of molecules, the gap in r²SCAN+rVV10 was typically 35 to 45% narrower than by G₀W₀ in our tests."], "structure": {"cell": {"a": 11.071, "b": 10.397, "c": 9.421, "beta": 91.45}, "sites": [["Co", "4a", -0.0003, 0.2491, 0.0054], ["B", "4a", 0.0513, 0.3208, 0.5092], ["C", "4a", 0.1286, 0.11, 0.017], ["C", "4a", 0.1343, 0.1885, 0.1402], ["C", "4a", 0.1468, 0.1918, 0.8967], ["C", "4a", 0.1559, 0.3182, 0.0961], ["C", "4a", 0.165, 0.3194, 0.9463], ["C", "4a", 0.3649, 0.3622, 0.4039], ["C", "4a", 0.3741, 0.2283, 0.6627], ["C", "4a", 0.3738, 0.237, 0.3471], ["C", "4a", 0.377, 0.1213, 0.4275], ["C", "4a", 0.3849, 0.1174, 0.5781], ["C", "4a", 0.3965, 0.4738, 0.3112], ["H", "4a", 0.1107, 0.0079, 0.0138], ["H", "4a", 0.1202, 0.1587, 0.2484], ["H", "4a", 0.1432, 0.1632, 0.7864], ["H", "4a", 0.1567, 0.4011, 0.1646], ["H", "4a", 0.1729, 0.4039, 0.881], ["H", "4a", 0.3001, 0.3843, 0.4839], ["H", "4a", 0.3009, 0.2954, 0.646], ["H", "4a", 0.3154, 0.4928, 0.7533], ["H", "4a", 0.4018, 0.2271, 0.2379], ["H", "4a", 0.4078, 0.221, 0.7713], ["H", "4a", 0.3996, 0.0334, 0.3721], ["H", "4a", 0.4221, 0.0293, 0.6231], ["H", "4a", 0.4304, 0.4447, 0.8735], ["H", "4a", 0.4627, 0.448, 0.2321], ["F", "4a", 0.0807, 0.3914, 0.3883], ["F", "4a", 0.0982, 0.1958, 0.4998], ["F", "4a", 0.1009, 0.3813, 0.6308], ["F", "4a", 0.4253, 0.1852, 0.0185]], "relaxed_in": "r²SCAN+rVV10", "before_relaxation": {"source": "a measured one from the Crystallography Open Database", "space_group": "Cc", "cell": {"a": 11.571, "b": 10.47, "c": 9.752, "beta": 94.16}, "sites": [["Co", "4a", 0, 0.2425, 0], ["B", "4a", 0.0513, 0.3146, 0.513], ["C", "4a", 0.1294, 0.1108, 0.0198], ["C", "4a", 0.1301, 0.188, 0.1352], ["C", "4a", 0.1442, 0.1918, 0.9066], ["C", "4a", 0.1465, 0.3143, 0.0965], ["C", "4a", 0.1577, 0.3131, 0.9544], ["C", "4a", 0.367, 0.3659, 0.4], ["C", "4a", 0.3754, 0.2312, 0.6481], ["C", "4a", 0.3763, 0.2383, 0.3436], ["C", "4a", 0.3793, 0.1331, 0.4239], ["C", "4a", 0.3832, 0.126, 0.5692], ["C", "4a", 0.3931, 0.4744, 0.3117], ["H", "4a", 0.1203, 0.0158, 0.0171], ["H", "4a", 0.1212, 0.1577, 0.2311], ["H", "4a", 0.1468, 0.1642, 0.8087], ["H", "4a", 0.1527, 0.3904, 0.1585], ["H", "4a", 0.17, 0.3901, 0.8964], ["H", "4a", 0.2982, 0.379, 0.4548], ["H", "4a", 0.303, 0.2815, 0.6348], ["H", "4a", 0.3217, 0.4968, 0.7607], ["H", "4a", 0.4018, 0.2298, 0.2482], ["H", "4a", 0.4056, 0.224, 0.7454], ["H", "4a", 0.4124, 0.0564, 0.3798], ["H", "4a", 0.4151, 0.0464, 0.6142], ["H", "4a", 0.4257, 0.4554, 0.8687], ["H", "4a", 0.4492, 0.4479, 0.2467], ["F", "4a", 0.0822, 0.3813, 0.3997], ["F", "4a", 0.0903, 0.1933, 0.5114], ["F", "4a", 0.106, 0.3774, 0.6269], ["F", "4a", 0.4348, 0.1832, 0.0185]]}}, "values": {"formation_energy_eV_per_atom": -0.533, "energy_above_hull_meV_per_atom": 112, "cohesive_energy_eV_per_atom": 4.8, "band_gap_eV": 2.73, "gap_is_direct": false, "least_direct_gap_eV": 2.79, "density_g_per_cm3": 1.79, "volume_Å3_per_atom": 8.74, "magnetic_order": "none", "covalent_groups_of_non_metals_per_formula_unit": {"BF4": 1, "C5H5": 1, "C6H9": 1}, "dimensions_of_bonding": 0, "is_polar": true, "nearest_neighbours_Å": {"C–H": 1.08, "B–F": 1.4, "Co–C": 2.01}, "neighbours": {"Co": "10 C at 2.01 to 2.10 Å", "B": "4 F (3 at 1.40 and 1 at 1.41 Å)", "C1, C2, C3, C4, C5, C6, C8, C9 and C10": "1 H at 1.08 to 1.09 Å, 2 C at 1.41 to 1.50 Å (C–C–C 107 to 125°) and 1 Co at 2.01 to 2.10 Å", "C7": "2 H at 1.08 Å (115° apart), 1 C at 1.41 Å and 1 Co at 2.07 Å (C–C–Co 68°)", "C11": "3 H (2 at 1.09 and 1 at 1.10 Å) and 1 C at 1.50 Å", "H1, H2, H3, H4, H5, H6, H7, H8, H9, H10, H11, H12, H13 and H14": "1 C at 1.08 to 1.10 Å", "F1, F2, F3 and F4": "1 B at 1.40 to 1.41 Å"}, "lowest_mixture_of_other_formulas": [{"formula": "CH4", "space_group": "I-43m", "share_of_atoms": 0.565, "formation_energy_eV_per_atom": -0.258, "structure_is_from": "the Materials Project"}, {"formula": "C", "share_of_atoms": 0.242}, {"formula": "Co(BF4)F", "space_group": "C2/c", "share_of_atoms": 0.113, "formation_energy_eV_per_atom": -2.706, "structure_is_by_analogy": true}, {"formula": "BF3", "space_group": "P2_1/c", "share_of_atoms": 0.065, "formation_energy_eV_per_atom": -3.015, "structure_is_from": "the Materials Project"}, {"formula": "Co", "share_of_atoms": 0.016}], "energy_above_that_mixture_meV_per_atom": 112}, "measured": ["Measured at 193 K: a = 11.571 Å, b = 10.470 Å, c = 9.752 Å and β = 94.16° (Ylijoki et al., Organometallics, 2009; COD 4070371). The relaxed volume is 8.0% smaller. In the measured cell, the relaxed fractional coordinates put every atom but H within 0.16 Å of its measured place, and every H within 0.30 Å. A measured place of H is often rough, above all where it was found with X-rays, which hardly see H and put it too near the atom that it is bonded to. One B atom's 4 nearest F in the measured crystal lie at a mean of 1.37 Å, and in the relaxed one the same atoms lie at a mean of 1.40 Å. Either the calculation or the measurement may be at fault, since published coordinates are often much less sure than the cell."], "notes_on_the_results": {"notes": ["DFT reaches this structure both by itself and after a learned potential has taken the relaxation's first steps. No distortion of lower symmetry was looked for, except any that an order of spins or orbitals brings, so the crystal may be unstable against one.", "Its volume ends 8% smaller than in the measured structure from which it began. The calculation leaves out thermal and zero-point expansion.", "The strongest bonds, judged by their lengths, form separate CoC₁₁H₁₄ and BF₄ groups, and the shortest contact between those is H–F at 2.13 Å. Between atoms other than H it is C–F at 2.99 Å.", "The formation energy is relative to ferromagnetic fcc Co (lower in r²SCAN+rVV10 than its usual form), α-rhombohedral B, graphite, H₂ molecules and F₂ molecules.", "No moments survive from a start with parallel spins.", "The band gap is indirect, from Γ to the zone-boundary point k = (1, 0, 0). The least direct gap lies at Γ. Here k is in the reciprocal axes of the conventional cell."]}, "run_times": {"relaxation_and_ground_state": ["The learned potential PET-OMat, first guess at the structure, which DFT may not use (62 atoms): 43 s on 4 vCPUs (AMD EPYC).", "r²SCAN+rVV10 single point, 4 runs (62 atoms, 18 k-points, spin-polarised): 18 to 24 s each on 16 vCPUs, summing to 85 s.", "r²SCAN+rVV10 relaxation, 5 runs (62 atoms): from 13 s (18 k-points, 2 steps) to 43 s (18 k-points, 13 steps) on 16 vCPUs (AMD EPYC), summing to 2.1 min.", "r²SCAN+rVV10 single point with band energies, 2 runs (62 atoms, 18 k-points): 17 s (bands at 18 k-points) and 46 s (bands at 52 k-points) on 16 vCPUs (Intel Xeon).", "Together these used 77 vCPU-minutes."]}}